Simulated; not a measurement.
{"formula": "La2MoO5", "space_group": "P4/m", "property": "a calculation that gave no result", "of": {"calculation": "a slab", "settings": {"faces": 3, "most_electrons": 3000, "hybrid_electrons": 1650, "states": true, "thickness": 12, "hybrid": true}, "face": "(1 0 0)", "cut": "1 of 2"}, "method": {"name": "a slab, for the crystal as relaxed in r²SCAN+U (U = 2.7 eV on Mo)", "program": "dft"}, "notes": ["Those differ slightly, which adds to the error of any difference between the runs, and can by itself fail a check.", "The remaining notes are on the crystal's structure and ground state.", "The gap in r²SCAN+U may be too narrow, but a U on Mo or W can also open a gap in a crystal that is really a metal.", "r²SCAN+U can choose the wrong magnetic order, or give one to a crystal that really has none."], "caution": "The crystal's structure or ground state is in some doubt; see the notes after the results.", "structure": {"cell": {"a": 12.619, "c": 6.167}, "sites": [["La", "4j", 0.0925, 0.268, 0], ["La", "4j", 0.2255, 0.6159, 0], ["La", "4k", 0.1091, 0.7947, 0.5], ["La", "4k", 0.297, 0.3913, 0.5], ["Mo", "2g", 0, 0, 0.1844], ["Mo", "2h", 0.5, 0.5, 0.1939], ["Mo", "4i", 0, 0.5, 0.2646], ["O", "4j", 0.1003, 0.4634, 0], ["O", "4k", 0.1043, 0.4627, 0.5], ["O", "8l", 0.0432, 0.145, 0.2725], ["O", "8l", 0.0514, 0.6385, 0.2388], ["O", "8l", 0.2429, 0.2568, 0.2475], ["O", "8l", 0.3504, 0.5436, 0.2626]], "relaxed_in": "r²SCAN+U (U = 2.7 eV on Mo)", "starting_structure": "a calculated one from the Open Quantum Materials Database"}, "ground_state": {"method": "r²SCAN+U", "program": "dft", "energy_above_hull_meV_per_atom": 49, "magnetic_order": "antiferromagnetic"}, "notes_on_the_results": {"notes": ["The slab of (1 0 0) gave no values. A run needed more time or memory than it was given.", "The remaining notes are on the crystal's structure and ground state.", "A U works against bonds between atoms of Mo or W, and favours moments in their place: in our tests with r²SCAN, it removed the pairs of MoO₂'s measured structure, and took the real La₂Mo₂O₇ from 9 to 67 meV per atom above the hull. This crystal has such bonds, so its energy above the hull is probably too high. Here such atoms have moments and lie near enough to bond, so those moments, the structure and any gap may be false."]}, "run_times": {"this_calculation": ["The learned potential PET-OMat, first guess at the structure, which DFT may not use (128 atoms): 12 s on 4 vCPUs (AMD EPYC).", "The learned potential PET-OMat, screening and relaxations of candidate slabs, 4 runs: from 8 s (at most 96 atoms) to 4.4 min (at most 200 atoms, 2 faces) on 16 vCPUs, summing to 8.4 min.", "r²SCAN+U single point, out of memory, 3 runs (256 atoms, spin-polarised, cell with vacuum): from 17 s (25 k-points) to 2.1 min (4 k-points) on 32 vCPUs (Intel Xeon), summing to 3.7 min.", "r²SCAN+U single point, 2 runs (256 atoms, 4 k-points, spin-polarised, cell with vacuum): 27 to 58 min each on 32 vCPUs (Intel Xeon).", "r²SCAN+U single point, 4 runs (128 atoms, spin-polarised): from 55 s (2×2×2 k-mesh) to 6.5 min (3×3×3 k-mesh) on 16 vCPUs, summing to 13 min.", "r²SCAN+U relaxation in a fixed cell, 2 runs (128 atoms, spin-polarised, 10 steps): 5.5 min (2×2×2 k-mesh) and 19 min (4 k-points, cell with vacuum) on 16 vCPUs (AMD EPYC).", "r²SCAN+U relaxation in a fixed cell, out of memory (256 atoms, 4 k-points, spin-polarised, cell with vacuum): 4.5 min on 32 vCPUs (Intel Xeon).", "r²SCAN+U single point with band energies, 2 runs (128 atoms, bands at 1 k-point, spin-polarised): 50 s (4 k-points) and 1.8 min (2 k-points) on 16 vCPUs.", "HSE06 single point (128 atoms, 2 k-points, spin-polarised): 4.9 min on 32 vCPUs (AMD EPYC).", "PBEsol+U single point, 2 runs (128 atoms, 2 k-points, spin-polarised): 50 to 82 s each on 16 vCPUs (AMD EPYC).", "PBEsol+U search for the lowest filling of the orbitals (128 atoms, 2 k-points, spin-polarised, light settings): 5.7 min on 16 vCPUs (AMD EPYC).", "HSE06 single point (128 atoms, 2 k-points, spin-polarised): 2.4 h on 32 vCPUs (AMD EPYC).", "Together these used 145 vCPU-hours."]}}